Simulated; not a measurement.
{"formula": "LaRh2", "space_group": "Fd-3m", "property": "surface energy and work function", "of": {"face": "(1 1 0)", "termination": "half a plane of LaRh, with Rh at 1.35 Å beneath it as cut"}, "method": {"name": "r²SCAN on a slab", "program": "dft"}, "notes": ["The cut leaves half of one plane on each side, and a face that ends in a whole plane can have very different values.", "The cut breaks 38.7 La–Rh (3.17 Å), 19.3 Rh–Rh (2.71 Å) and 9.7 La–La (3.31 Å) bonds per nm², for the two new faces together.", "The slab is bare and stoichiometric. A learned potential (PET-OMat) chose its cut and starting positions, from which r²SCAN relaxed it."], "caution": "Some of these results are doubtful; see the notes after them.", "structure": {"origin_choice": 2, "cell": {"a": 7.651}, "sites": [["La", "8a", 0.125, 0.125, 0.125], ["Rh", "16d", 0.5, 0.5, 0.5]], "relaxed_in": "r²SCAN", "starting_structure": "a measured one from the Crystallography Open Database", "slab": {"atoms": 30, "thickness_A": 13.5, "surface_cell": {"a": 5.41, "b": 7.65, "gamma": 90.0}}}, "values": {"surface_energy_J_per_m2": null, "work_function_eV": null}, "ground_state": {"method": "r²SCAN", "program": "dft", "energy_above_hull_meV_per_atom": 0, "magnetic_order": "none"}, "notes_on_the_results": {"notes": ["More than 3.5 Å below the face, neighbouring atoms move 0.5 Å against each other as the slab relaxes, so it may no longer be a piece of this crystal. So its figures are unreliable, and none is given as a value."], "on_the_method": {"known_error": "None applies, since it gives no value."}}, "run_times": {"this_property": ["The learned potential PET-OMat, first guess at the structure, which DFT may not use (6 atoms): 7 s on 4 vCPUs (Intel Xeon).", "The learned potential PET-OMat, screening and relaxations of candidate slabs, 3 runs (at most 112 atoms): from 64 s (1 face) to 3.7 min (7 faces) on 16 vCPUs (AMD EPYC), summing to 6.3 min.", "r²SCAN relaxation in a fixed cell, 8 runs (cell with vacuum): from 49 s (24 atoms, 49 k-points, 5 steps) to 3.8 min (48 atoms, 28 k-points, 8 steps) on 16 vCPUs, summing to 15 min.", "r²SCAN single point, 11 runs: from 37 s (24 atoms, 100 k-points, cell with vacuum) to 99 s (48 atoms, 60 k-points, cell with vacuum) on 16 vCPUs (Intel Xeon), summing to 13 min.", "r²SCAN single point, 3 runs (6 atoms): from 42 s (1,500 k-points) to 56 s (1,920 k-points) on 4 vCPUs (Intel Xeon), summing to 2.4 min.", "Together these used 9.4 vCPU-hours.", "These runs were for 8 cuts of its faces together."]}}